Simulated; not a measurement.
{"formula": "Ca4Rh3", "space_group": "C2/c", "property": "plasma frequency and Fermi velocity", "method": {"name": "r²SCAN", "program": "The DFT code and BoltzTraP2 26.3.1", "known_error": "In our tests on 28 metals, its plasma frequencies missed the measured ones by 13% in the median and were mostly too high, most of all in the magnets Fe and FeSn, at 1.7 and 2.6 times the measured."}, "notes": ["BoltzTraP2 interpolated the bands from 481 irreducible k-points. The sums over the Fermi surface are at 300 K, without spin–orbit coupling. The plasma frequency is Drude's, unscreened. All electrons are taken to have one mean free path λ, which isn't calculated. Correlations that make electrons heavier are left out."], "structure": {"cell": {"a": 9.163, "b": 6.955, "c": 11.012, "beta": 102.54}, "sites": [["Ca", "8f", 0.0429, 0.2416, 0.4817], ["Ca", "8f", 0.2089, 0.4225, 0.7849], ["Rh", "4e", 0, 0.9389, 0.25], ["Rh", "8f", 0.2193, 0.0929, 0.9365]], "relaxed_in": "r²SCAN", "starting_structure": "a calculated one from the Open Quantum Materials Database"}, "values": {"plasma_frequency_eV": 2.22, "rms_fermi_velocity_1e5_m_per_s": 2.55, "resistivity_times_mean_free_path_1e-16_ohm_m2": 28.7, "lowest_plasma_frequency_eV": 1.86, "highest_plasma_frequency_eV": 2.5, "resistivity_times_mean_free_path_along_best_axis_1e-16_ohm_m2": 21.6, "resistivity_times_mean_free_path_along_worst_axis_1e-16_ohm_m2": 42.3}, "ground_state": {"method": "r²SCAN", "program": "dft", "energy_above_hull_meV_per_atom": 20, "magnetic_order": "none"}, "notes_on_the_results": {"notes": ["The plasma frequency is 2.50 eV at 22° from [101], 2.25 along b and 1.86 at 11° from [10−1], with a root mean square of 2.22. On their own k-mesh, these sums have 0.71 states per eV and atom at the Fermi level.", "The resistivity times λ is 21.6 × 10⁻¹⁶ Ω m² at 16° from [101], 28.9 along b and 42.3 at 5° from [10−1], with a harmonic mean of 28.7."]}, "run_times": {"this_property": ["r²SCAN single point with band energies, 5 runs (14 atoms, 147 k-points): from 18 s (bands at 70 k-points) to 33 s (bands at 481 k-points) on 16 vCPUs (AMD EPYC), summing to 2.2 min.", "BoltzTraP2, band interpolation and Boltzmann transport, 3 runs (14 atoms, 8 bands): from 2 s (70 irreducible k-points) to 3 s (481 irreducible k-points) on 4 vCPUs (Intel Xeon), summing to 7 s.", "Together these used 35 vCPU-minutes."]}}